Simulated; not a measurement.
{"formula": "CaTiSiO5", "space_group": "C2/c", "property": "the elastic constants, and the bulk, shear and Young's moduli", "method": {"name": "small strains, starting from the crystal as relaxed in r²SCAN+rVV10", "program": "our DFT code", "run_in": "r²SCAN+rVV10", "as_run": ["Our DFT code strained the relaxed crystal, in r²SCAN+rVV10."], "by_quantity": ["bulk modulus: r²SCAN+rVV10, Hill's mean"], "in_general": "The cell is strained slightly along each independent direction, its atoms are relaxed, and the elastic constants are read from the stresses, in the ground state's own method and magnetic order. The moduli are Hill's means for a dense polycrystal at 0 K. They say how a perfect crystal gives at first, and nothing of when it yields or breaks. Our DFT code, VASP or ABINIT gives the forces and stresses, and our own scripts fit the constants to them. Outside our DFT code they also relax the atoms, and they correct VASP's stress for its cutoff."}, "notes": ["Our DFT code strained the relaxed crystal, in r²SCAN+rVV10."], "structure": {"cell": {"a": 6.539, "b": 8.684, "c": 7.007, "beta": 113.64}, "sites": [["Ca", "4e", 0, 0.3305, 0.25], ["Ti", "4a", 0, 0, 0], ["Si", "4e", 0, 0.6813, 0.25], ["O", "4e", 0, 0.0712, 0.25], ["O", "8f", 0.1031, 0.2121, 0.6174], ["O", "8f", 0.1847, 0.4348, 0.9124]], "relaxed_in": "r²SCAN+rVV10", "starting_structure": "a calculated one from the Materials Project"}, "values": {"bulk_modulus_in_GPa": 140, "shear_modulus_in_GPa": 73, "Young's_modulus_in_GPa": 186}, "notes_on_the_results": {"notes": ["Elastic constants in GPa (atoms relaxed under strains of about 1%, x along a and y in the plane of a and b): C₁₁ = 219, C₁₂ = 82.4, C₁₃ = 67.1, C₂₂ = 336, C₂₃ = 92.9, C₃₃ = 260, C₄₄ = 50.8, C₅₅ = 107, C₆₆ = 68.5, C₁₅ = 50.3, C₂₅ = 8.4, C₃₅ = −17.8, C₄₆ = 29.5.", "A polycrystal, by Hill's mean: bulk modulus 140 GPa, shear modulus 72.8 GPa, Young's modulus 186 GPa, Poisson's ratio 0.28."]}, "run_times": {"this_calculation": ["Our DFT code, r²SCAN+rVV10 relaxation in a fixed cell for the elastic constants, 9 runs (16 atoms, 96 k-points): from 7 s (3 steps) to 55 s (6 steps) on 16 vCPUs, summing to 3.0 min."]}}